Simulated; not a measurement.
{"formula": "Cs4SrU3O12", "space_group": "Im-3m", "property": "spin–orbit splittings at the band edges", "method": {"name": "r²SCAN with spin–orbit coupling", "program": "dft", "known_error": "In our tests on 11 semiconductors with no atom heavier than tellurium, r²SCAN's split-off energies were typically 5% under the measured ones (in Carrier and Wei, arXiv:cond-mat/0403409), while its gaps are usually too narrow, and its spin splittings have had only one test against measurement (Sakano et al., arXiv:1205.3005)."}, "notes": ["The bands, and so the gap, were made self-consistent with spin–orbit coupling, with no atom moved.", "The crystal has an inversion, which with time reversal keeps every level twofold, so no band's spins are split.", "The remaining notes are on the crystal's structure and ground state.", "Where empty 5f levels set the gap, that in r²SCAN can be far narrower than a hybrid functional's, and we haven't tested it against measurement.", "With spin–orbit coupling a gap in r²SCAN is usually too narrow, so it needn't be nearer the real one than the gap without."], "caution": "Some of these results are doubtful; see the notes after them.", "values": {"r²SCAN_gap_without_the_coupling_eV": 2.11, "r²SCAN_gap_with_the_coupling_eV": 1.55, "valence_top_at": "Γ", "conduction_bottom_at": "H", "valence_spin_splitting_meV": 0, "valence_spin_splitting_coefficient_α_eV_Å": 0, "conduction_spin_splitting_meV": 0, "conduction_spin_splitting_coefficient_α_eV_Å": 0}, "structure": {"cell": {"a": 8.902}, "sites": [["Cs", "8c", 0.25, 0.25, 0.25], ["Sr", "2a", 0, 0, 0], ["U", "6b", 0, 0.5, 0.5], ["O", "12d", 0.25, 0, 0.5], ["O", "12e", 0.2835, 0, 0]], "relaxed_in": "r²SCAN", "starting_structure": "a calculated one from the Alexandria database"}, "ground_state": {"method": "r²SCAN", "program": "dft", "energy_above_hull_meV_per_atom": 23, "magnetic_order": "none"}, "notes_on_the_results": {"notes": ["Without the coupling, the valence edge at Γ is a threefold level. With it, the second pair of levels there lies under 1 meV lower than the first, and the third 753 meV lower. The closest fit to one threefold level has a split-off energy of 753 meV. That doesn't count as a value, since without the coupling another level lies 364 meV lower, and the coupling here may be strong enough to mingle the two.", "Without the coupling, the conduction edge at H has three levels within 3.3 meV. With it, the second pair of levels there lies 107 meV higher than the first, and the third 107 meV higher. The closest fit to one threefold level has a split-off energy of 107 meV. That doesn't count as a value, since they may be unrelated f levels of U."]}, "run_times": {"this_property": ["r²SCAN+SOC single point with band energies (20 atoms, 3×3×3 k-mesh, with a search for the band edges over many further k-points): 16 s on 16 vCPUs (Intel Xeon)."]}}